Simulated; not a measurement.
{"formula": "Y5Au2", "space_group": "C2/c", "property": "Bader charges", "method": {"name": "r²SCAN, with Bader's analysis of the density", "program": "our DFT code", "known_error": "In our tests on over 100 crystals, our DFT code's and VASP's mean charges of an element differed by 0.01 e in the median, and by about 0.3 e at most, in perchlorates, where our DFT code's match a calculation with all the electrons."}, "notes": ["Sites are numbered by element in the order of the structure's list, and are given only where an element's atoms differ by 0.05 e or more.", "A Bader charge is not an oxidation state: in a salt it's usually smaller, and in an alloy it also counts how the atoms share the space.", "Our own script averages the atoms' charges, and gives any maximum of the density on a bond between two like atoms of a non-metal or metalloid to those atoms.", "Electrons between the atoms, as in an electride, count as an atom's unless the density has a maximum there.", "The values leave out spin–orbit coupling."], "values": {"mean_charges_e": {"Y": 1.23, "Au": -3.07}, "charges_of_unlike_sites_e": {"Y1": 1.46, "Y2": 1.31, "Y3": 1.03}, "mean_basin_volumes_Å3": {"Y": 22.1, "Au": 43.9}}, "structure": {"cell": {"a": 16.719, "b": 6.768, "c": 7.047, "beta": 95.99}, "sites": [["Y", "4e", 0, 0.053, 0.25], ["Y", "8f", 0.094, 0.3805, 0.9417], ["Y", "8f", 0.2217, 0.0557, 0.3034], ["Au", "8f", 0.1108, 0.2133, 0.5593]], "relaxed_in": "r²SCAN", "starting_structure": "a calculated one from the Alexandria database"}, "ground_state": {"method": "r²SCAN", "program": "our DFT code", "energy_above_hull_meV_per_atom": 29, "magnetic_order": "none"}, "run_times": {"this_property": ["Our DFT code, r²SCAN single point with Bader charges (14 atoms, 240 k-points): 17 s on 16 vCPUs (AMD EPYC)."]}}